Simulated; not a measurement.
{"formula": "Cs2Cu2NpSe4", "space_group": "C2/m", "property": "electric field gradients and quadrupole couplings", "method": {"name": "r²SCAN+rVV10", "program": "dft", "known_error": "In our tests on 74 crystals, none a known magnet or with a U, 83 quadrupole couplings lay typically 10% from the measured ones, but small ones can be far off, and in four salts with nearly degenerate d orbitals Fe's Mössbauer splittings were mostly 1.6 to 3 times too large."}, "notes": ["The gradients are for atoms at rest. Vzz is the tensor's principal value of largest size. A coupling is the size of eQVzz/h, for the isotope's tabulated quadrupole moment Q (Stone, IAEA, INDC(NDS)-0833, 2021). A site's number counts its element's sites in the structure's order.", "Spin–orbit coupling is left out, which can move the gradients at and beside Np. In our tests it moved some heavy elements' by next to nothing, and Bi's in Bi₂Se₃ by over half.", "The gradients are those of the magnetic state, whose order, uneven filling of the orbitals or slight distortion can give a site a gradient or an asymmetry that the structure's symmetry forbids. Where it makes a site's atoms differ, the largest is given. An NQR line leaves out the hyperfine field of that order, which would split it.", "The remaining notes are on the crystal's structure and ground state.", "A partly filled 5f shell has several states in r²SCAN, and a calculation can end in one that is up to 0.1 eV per atom above the lowest, with another gap and another ranking of the magnetic orders.", "The ground state's moments on neptunium are the spins alone, without the orbital moments that spin–orbit coupling brings. The real moments on neptunium, and their order, may be quite different, or they may vanish.", "r²SCAN puts the filled 5f levels of neptunium too high and the empty ones too low, so the real gap may be much wider than r²SCAN's.", "r²SCAN+rVV10 can choose the wrong magnetic order, or give one to a crystal that really has none."], "caution": "The crystal's structure or ground state is in some doubt; see the notes after the results.", "values": {"sites": {"Cs": {"Vzz_1e21_V_per_m2": -9.22, "asymmetry": 0.02, "isotope": "133Cs", "quadrupole_coupling_size_MHz": 0.765, "highest_NQR_line_MHz": 0.164}, "Cu": {"Vzz_1e21_V_per_m2": -1.64, "asymmetry": 0.5, "Vzz_axis": "along b", "isotope": "63Cu", "quadrupole_coupling_size_MHz": 8.73, "highest_NQR_line_MHz": 4.54}, "Np": {"Vzz_1e21_V_per_m2": null}, "Se1": {"Vzz_1e21_V_per_m2": -8.18, "asymmetry": 0.03}, "Se2": {"Vzz_1e21_V_per_m2": 8.31, "asymmetry": 0.01}}}, "structure": {"cell": {"a": 14.986, "b": 4.138, "c": 8.353, "beta": 108.1}, "sites": [["Cs", "4i", 0.1394, 0, 0.5603], ["Cu", "4i", 0.321, 0, 0.0159], ["Np", "2a", 0, 0, 0], ["Se", "4i", 0.1957, 0, 0.1555], ["Se", "4i", 0.4777, 0, 0.2218]], "relaxed_in": "r²SCAN+rVV10", "starting_structure": "a calculated one from the Alexandria database"}, "ground_state": {"method": "r²SCAN+rVV10", "program": "dft", "energy_above_hull_meV_per_atom": 0, "magnetic_order": "antiferromagnetic", "kind_of_order_is_decided_in_this_method": false}, "notes_on_the_results": {"notes": ["In 10²¹ V/m², Vzz comes out as +5.85 (asymmetry 0.04) at Np. That isn't given as a value, since the f shell may be partly filled, and this calculation can't be relied on for which of its orbitals are filled.", "By Löwdin's projections, Cu's d orbitals hold 9.78 electrons, and dxy + dx²−y² − (dxz + dyz)/2 − dz² is −0.02, with z along the axis of Vzz. These counts move charge from anions to cations, so they compare only between sites with like neighbours, and to about 0.03 electron. A positive imbalance makes Vzz more positive, but uneven p orbitals, which aren't counted, often outweigh it.", "The remaining notes are on the crystal's structure and ground state.", "The magnetic order is undecided, since the lowest states are too close to rank with confidence.", "The gap depends on the order: in r²SCAN+rVV10 and on the same k-points, another state, with a net moment of 3.0 μB per formula unit, has a gap that is 0.08 eV narrower."]}, "run_times": {"this_property": ["r²SCAN+rVV10 single point with electric field gradients (18 atoms, 80 k-points, spin-polarised): 2.0 min on 16 vCPUs (Intel Xeon).", "r²SCAN+rVV10 single point (18 atoms, 80 k-points, spin-polarised): 2.5 min on 16 vCPUs (Intel Xeon).", "Together these used 71 vCPU-minutes."]}}